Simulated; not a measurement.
{"formula": "Ca2LaRuO6", "space_group": "P2_1/c", "property": "magnetic ordering temperature, exchange couplings and magnons", "method": {"name": "r²SCAN fit to collinear orders' energies, with a classical Monte Carlo", "program": "The DFT code and UppASD 6.0.2", "known_error": "On insulators in our tests, it came within a quarter of the measured ordering temperature for 8 of 17, and was mostly too high."}, "notes": ["The couplings are from the energies of collinear orders, with the relaxed crystal held. 17 runs were made, in cells of up to 40 atoms. The k-meshes have 16 to 36 points.", "The magnons are from linear spin-wave theory without anisotropy.", "The Curie–Weiss temperature is much rougher than an ordering temperature, and can have the wrong sign where couplings compete.", "A coupling's neighbours are the number of such pairs that an atom of its first site has, on average.", "With the same couplings, quantum spins S would have mean-field and Curie–Weiss temperatures (S + 1)/S times as large as these classical ones.", "The remaining notes are on the crystal's structure and ground state.", "r²SCAN can choose the wrong magnetic order, or give one to a crystal that really has none."], "caution": "Some of these results are doubtful; see the notes after them.", "values": {"neel_temperature_K": 25, "mean_field_temperature_K": 44, "curie_weiss_temperature_K": -103, "model_keeps_the_order": true, "magnon_bandwidth_meV": 13, "fastest_magnon_speed_km_per_s": 8.9, "slowest_magnon_speed_km_per_s": 2.0, "mean_spins_with_what_they_induce_μB": {"Ru": 3.0}, "chief_couplings": [{"pair": "Ru–Ru", "distance_Å": 5.6, "neighbours": 2, "spins": "opposed", "J_meV": -2.83}, {"pair": "Ru–Ru", "distance_Å": 5.76, "neighbours": 4, "spins": "parallel", "J_meV": -1.06}, {"pair": "Ru–Ru", "distance_Å": 5.78, "neighbours": 4, "spins": "opposed", "J_meV": -2.62}, {"pair": "Ru–Ru", "distance_Å": 5.96, "neighbours": 2, "spins": "parallel", "J_meV": -1.68}, {"pair": "Ru–Ru", "distance_Å": 8.15, "neighbours": 2, "spins": "opposed", "J_meV": -0.2}, {"pair": "Ru–Ru", "distance_Å": 8.18, "neighbours": 2, "spins": "opposed", "J_meV": -1.21}]}, "measured": ["Measured: Néel temperature 11.5 K (double perovskite)."], "structure": {"cell": {"a": 5.597, "b": 5.959, "c": 9.906, "beta": 124.62}, "sites": [["Ca", "4e", 0.2504, 0.0525, 0.736], ["La", "2a", 0, 0, 0], ["Ru", "2d", 0.5, 0, 0.5], ["O", "4e", 0.1571, 0.0733, 0.2791], ["O", "4e", 0.2567, 0.6701, 0.0454], ["O", "4e", 0.4196, 0.228, 0.0834]], "relaxed_in": "r²SCAN", "starting_structure": "a guess, made by putting other elements into a known structure and scaling its cell"}, "ground_state": {"method": "r²SCAN", "program": "dft", "energy_above_hull_meV_per_atom": 83, "magnetic_order": "antiferromagnetic"}, "notes_on_the_results": {"notes": ["They are fitted to E = −Σ J e·e over pairs of unit vectors, so a positive J favours parallel spins. There are 6 couplings, out to 8.2 Å, which take in those of longer bonds. The fit has no separate term for one bond within that reach, at 8.18 Å, so its coupling is either missing or taken in by others. The fit misses the energies by 0.09 meV per spin, where those energies span 19 meV per spin.", "All of one atom's couplings add up to: Ru +11.3 meV. In such a sum each counts as positive where it favours this order. In the model, parallel spins lie 19 meV per spin above this order, with the structure held.", "In the model this order is stable against every small turn, so no spiral, canting or other order lies lower.", "Couplings that oppose this order cancel 40% of those that favour it. The Monte Carlo's figure is sensitive to errors in that share.", "The remaining notes are on the crystal's structure and ground state.", "The crystal lies 83 meV per atom above another structure of this formula, one from the Materials Project in space group Pc.", "Without a U, the gap in r²SCAN of a compound with moments on an open d shell can be several times too narrow.", "The ground state leaves out spin–orbit coupling, which is strong on Ru, and can change or remove the moments, and with them the order and any gap."]}, "run_times": {"this_property": ["r²SCAN single point, 16 runs (spin-polarised): from 7 s to 30 s (both of those: 40 atoms, 16 k-points) on 16 vCPUs, summing to 4.2 min.", "r²SCAN single point (20 atoms, 36 k-points, spin-polarised): 28 s on 4 vCPUs (Intel Xeon).", "UppASD, classical Heisenberg Monte Carlo temperature scan with the model's ground state and spin waves (4 spins and 32 couplings per cell, supercells of some thousands of spins): 26 s on 16 vCPUs (AMD EPYC).", "Together these used 75 vCPU-minutes."]}}